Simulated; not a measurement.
{"formula": "C5H4Br2CuN", "space_group": "P2_1/c", "property": "orbital make-up of the electronic states", "method": {"name": "r²SCAN+rVV10, with Löwdin's projections of the states", "program": "our DFT code", "known_error": "In our tests on 61 crystals, our DFT code and VASP agreed within 0.05 eV on a centre and 1 point on a share nine times in ten, but another choice of orbitals often changes a share by 10 to 60% of itself, and typically moves a centre by 0.1 eV, or by 0.3 for an early metal's d and 0.7 for a metal's p."}, "notes": ["Our DFT code projects the states on free atoms' orbitals, made orthogonal by Löwdin's method, and our own script averages over energy, so counts and shares are approximate.", "A shell's centre is the mean energy of the middle 80% of its filled states, over all its element's atoms, and its marks are the means around their 10% and 90% points. Its count includes its share of the bonds, so a formally empty shell has one too.", "What a shell has below the lowest energy that is counted, as in the 2s bands of N, O and F, is left out, so its count can be short.", "Energies are from the valence-band top, and states are counted down to −12 eV. A shell may have gaps between its marks, so its centre is a mean and needn't be a level. Weight in a distant band can pull a mark far out, and the centre too.", "The shares of the highest filled and the lowest empty state are means over any states that are degenerate with them. Those within 0.3 eV can differ, since a flatter band nearby can outweigh that state.", "The rest of the states lies in shells that aren't named, such as most elements' outer s, or in no orbital, as between the atoms. Most metals' empty p shells aren't projected on, so their neighbours' counts and shares take in part of that weight.", "These states are calculated without spin–orbit coupling, which would split Br 4p.", "The remaining notes are on the crystal's structure and ground state.", "r²SCAN binds monovalent Cu in halides too weakly against divalent Cu and the metal, by 0.3 to 0.5 eV for each Cu atom in our tests against measurement. So it makes the real CuCl, CuBr and CuI unstable, and halides with less Cu too stable.", "r²SCAN+rVV10 puts Cu's and Ag's filled d levels too high, so such a compound's gap is typically 0.6 to 1.1 eV too narrow, and can close."], "structure": {"cell": {"a": 8.715, "b": 3.814, "c": 21.041, "beta": 102.14}, "sites": [["N", "4e", 0.1955, 0.0575, 0.1611], ["H", "4e", 0.0444, 0.6601, 0.5816], ["H", "4e", 0.3626, 0.2669, 0.2353], ["H", "4e", 0.4156, 0.685, 0.3219], ["H", "4e", 0.47, 0.0922, 0.9316], ["Cu", "4e", 0.0253, 0.1307, 0.2095], ["C", "4e", 0.1651, 0.5871, 0.6016], ["C", "4e", 0.2827, 0.6418, 0.5674], ["C", "4e", 0.344, 0.1512, 0.1872], ["C", "4e", 0.4365, 0.5493, 0.5942], ["C", "4e", 0.4664, 0.1025, 0.1556], ["Br", "4e", 0.1563, 0.1186, 0.3263], ["Br", "4e", 0.2296, 0.6656, 0.9826]], "relaxed_in": "r²SCAN+rVV10", "starting_structure": "a measured one from the Crystallography Open Database"}, "values": {"filled_shells": {"N 2p": {"electrons_per_atom": 3.2, "centre_eV": -5.85, "lower_mark_eV": -8.9, "upper_mark_eV": -3.2}, "H 1s": {"electrons_per_atom": 0.6, "centre_eV": -7.26, "lower_mark_eV": -9.8, "upper_mark_eV": -4.9}, "Cu 3d": {"electrons_per_atom": 9.8, "centre_eV": -1.09, "lower_mark_eV": -3.2, "upper_mark_eV": -0.2}, "C 2p": {"electrons_per_atom": 2.4, "centre_eV": -6.24, "lower_mark_eV": -9.3, "upper_mark_eV": -2.9}, "Br 4p": {"electrons_per_atom": 5.2, "centre_eV": -3.84, "lower_mark_eV": -6.1, "upper_mark_eV": -1.8}}, "shares_within_0.3_eV_of_the_valence_band_top_percent": {"Cu 3d": 74, "Br 4p": 17, "N 2p": 4, "C 2p": 1, "the rest": 3}, "shares_within_0.3_eV_of_the_conduction_band_bottom_percent": {"C 2p": 65, "N 2p": 25, "Cu 3d": 2, "Br 4p": 1, "the rest": 6}, "shares_of_the_highest_filled_state_percent": {"Cu 3d": 70, "Br 4p": 21, "N 2p": 5, "C 2p": 1, "the rest": 3}, "shares_of_the_lowest_empty_state_percent": {"C 2p": 62, "N 2p": 27, "Cu 3d": 3, "Br 4p": 1, "the rest": 7}}, "ground_state": {"method": "r²SCAN+rVV10", "program": "our DFT code", "energy_above_hull_meV_per_atom": 288, "magnetic_order": "none"}, "run_times": {"this_property": ["Our DFT code, r²SCAN+rVV10 single point with density of states (52 atoms, 63 k-points, 315-point k-mesh for the density of states): 1.7 min on 16 vCPUs (AMD EPYC)."]}}